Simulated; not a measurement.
{"formula": "Mg2Fe12P7", "space_group": "Pm", "property": "relaxed structure and formation energy", "method": {"name": "r²SCAN", "program": "dft", "known_error": "On magnetic metals in our tests, it missed measured formation enthalpies by 0.08 eV per atom and volumes by 2% on average. Its competing phases and elements may have used any of our builds. Put on one zero, their energies agreed within 0.13 meV per atom in nine of ten, but about one magnetic run in fifty ended in another state."}, "notes": ["A learned potential took the relaxation's first steps, and DFT finished it. No distortion of lower symmetry was looked for, except any that an order of spins or orbitals brings, so the crystal may be unstable against one.", "The hull is built from a list of measured and predicted phases of these elements, in the same method. Most of those were relaxed by a learned potential and then loosely by DFT, which in a few left the potential's cell as it was.", "In our tests the cohesive energies of 22 transition metals missed by 0.4 eV per atom on average, and a compound carries its elements' errors in proportion.", "The states at the Fermi level are averaged over about 0.1 eV.", "A label such as Mg1 counts that element's sites, in the structure's order.", "The formation energy is relative to hcp Mg, ferromagnetic bcc Fe and black P (measured enthalpies usually start from red P or else from white P, which lies higher).", "r²SCAN puts the magnetic metals Cr, Fe and Co too low in energy beside many of their compounds, so one that has been made can seem unstable, most of all where that element is among its competing phases. In our tests, the formation energies of CoSb, Co₂P, Zr₂Co, HfCo₂, FeGe, FeSi and Cr₃Si lay about 0.1 to 0.2 eV per atom above measured ones, but those of Pt's alloys with Cr or Fe (CrPt₃, FePt, FePt₃ and Fe₃Pt) lay about as far below.", "r²SCAN can give a metal moments that are too large, or that the real one lacks, and can choose the wrong order."], "caution": "Some of these results are doubtful; see the notes after them.", "structure": {"cell": {"a": 9.285, "b": 3.414, "c": 9.372, "beta": 119.25}, "sites": [["Mg", "1a", 0, 0, 0], ["Mg", "1b", 0.3407, 0.5, 0.6671], ["Fe", "1a", 0.1012, 0, 0.7075], ["Fe", "1a", 0.2953, 0, 0.3821], ["Fe", "1a", 0.41, 0, 0.1731], ["Fe", "1a", 0.6114, 0, 0.8941], ["Fe", "1a", 0.7895, 0, 0.6041], ["Fe", "1a", 0.8314, 0, 0.2165], ["Fe", "1b", 0.0577, 0.5, 0.2787], ["Fe", "1b", 0.2296, 0.5, 0.942], ["Fe", "1b", 0.5322, 0.5, 0.4226], ["Fe", "1b", 0.5714, 0.5, 0.1126], ["Fe", "1b", 0.7155, 0.5, 0.7665], ["Fe", "1b", 0.9052, 0.5, 0.4771], ["P", "1a", 0.0917, 0, 0.4594], ["P", "1a", 0.3813, 0, 0.9181], ["P", "1a", 0.5416, 0, 0.6169], ["P", "1a", 0.6767, 0, 0.3355], ["P", "1b", 0.2551, 0.5, 0.1953], ["P", "1b", 0.7919, 0.5, 0.0411], ["P", "1b", 0.9581, 0.5, 0.7587]], "relaxed_in": "r²SCAN", "before_relaxation": {"source": "a calculated one from the Alexandria database", "space_group": "P-6", "cell": {"a": 8.859, "c": 3.581}, "sites": [["Mg", "1a", 0, 0, 0], ["Mg", "1d", "1/3", "2/3", 0.5], ["Fe", "3j", 0.0961, 0.3901, 0], ["Fe", "3j", 0.3906, 0.2149, 0], ["Fe", "3k", 0.0536, 0.7693, 0.5], ["Fe", "3k", 0.5474, 0.1211, 0.5], ["P", "1e", "2/3", "1/3", 0], ["P", "3j", 0.0806, 0.6283, 0], ["P", "3k", 0.2627, 0.0458, 0.5]]}}, "values": {"formation_energy_eV_per_atom": -0.363, "energy_above_hull_meV_per_atom": 34, "cohesive_energy_eV_per_atom": 4.32, "band_gap_eV": 0.0, "states_at_fermi_level_per_eV_per_atom": 0.4, "unenhanced_sommerfeld_coefficient_mJ_per_K2_per_mol_of_atoms": 0.95, "density_g_per_cm3": 5.99, "volume_Å3_per_atom": 12.34, "magnetic_order": "ferrimagnetic", "kind_of_order_is_decided_in_this_method": true, "net_moment_μB_per_formula_unit": 0.19, "dimensions_of_bonding": 3, "is_polar": true, "nearest_neighbours_Å": {"Fe–P": 2.18, "Mg–P": 2.71}, "neighbours": {"Mg1 and Mg2": "6 P at 2.71 to 2.78 Å and 6 Fe at 2.92 to 3.02 Å [MgP₆ trigonal prism]", "Fe1 and Fe2": "4 P at 2.27 to 2.38 Å and 5 Fe at 2.56 to 2.66 Å [FeP₄ tetrahedron, angles 93 to 118°]", "Fe3, Fe5 and Fe6": "4 P at 2.18 to 2.38 Å and 7 Fe at 2.51 to 2.78 Å [FeP₄ tetrahedron, angles 96 to 121°]", "Fe4 and Fe7": "4 P at 2.25 to 2.38 Å, 5 Fe at 2.53 to 2.83 Å and 2 Mg at 2.92 to 2.94 Å [FeP₄ tetrahedron, angles 95 to 114°]", "Fe8 and Fe11": "4 P at 2.25 to 2.31 Å and 5 Fe at 2.53 to 2.82 Å [FeP₄ tetrahedron, angles 96 to 116°]", "Fe9, Fe10 and Fe12": "5 P at 2.41 to 2.54 Å and 7 Fe at 2.51 to 2.83 Å", "P1, P2 and P3": "7 Fe at 2.25 to 2.49 Å and 2 Mg at 2.73 to 2.78 Å", "P4": "9 Fe (3 at 2.18 to 2.21 and 6 at 2.50 to 2.54 Å)", "P5, P6 and P7": "7 Fe at 2.25 to 2.45 Å and 2 Mg at 2.71 to 2.76 Å"}, "shortest_distances_of_other_pairs_Å": {"Mg–Mg": 3.41}, "lowest_mixture_of_other_formulas": [{"formula": "Fe3P", "space_group": "I-4", "share_of_atoms": 0.603, "formation_energy_eV_per_atom": -0.264, "structure_is_from": "the Materials Project"}, {"formula": "FeP", "space_group": "Pnma", "share_of_atoms": 0.238, "formation_energy_eV_per_atom": -0.45, "structure_is_from": "the Materials Project"}, {"formula": "Mg3P2", "space_group": "Ia-3", "share_of_atoms": 0.159, "formation_energy_eV_per_atom": -0.824, "structure_is_from": "the Materials Project"}], "energy_above_that_mixture_meV_per_atom": 34}, "notes_on_the_results": {"notes": ["The crystal's relaxation began in space group P-6 with 21 atoms in the primitive cell, and didn't keep that symmetry.", "Through its 6 P, each Mg shares faces with 2 Mg, edges with 12 Fe, and corners with 18 Fe. Through its 4 to 5 P, each Fe shares edges with 1 to 3 Mg and 5 to 11 Fe, and corners with 2 to 4 Mg and 12 to 14 Fe (Fe–P–Fe 93 to 143°).", "No other structure of this formula was found to lie lower.", "A non-collinear magnetic order, of which none was calculated, is likely to be lower."]}, "run_times": {"relaxation_and_ground_state": ["The learned potential PET-OMat, first guess at the structure, which DFT may not use (21 atoms): 10 s on 4 vCPUs (Intel Xeon).", "r²SCAN single point, 2 runs (21 atoms): 26 s (160 k-points, light settings) and 31 s (63 k-points, spin-polarised) on 4 vCPUs (AMD EPYC).", "r²SCAN single point, 96 runs (spin-polarised): from 12 s (21 atoms, 160 k-points, light settings) to 3.3 min (42 atoms, 80 k-points, light settings) on 16 vCPUs, summing to 82 min.", "r²SCAN relaxation, 13 runs (21 atoms, spin-polarised): from 43 s (192 k-points, 4 steps) to 6.5 min (176 k-points, 17 steps) on 16 vCPUs, summing to 26 min.", "r²SCAN single point, 14 runs (21 atoms, spin-polarised): from 70 s to 14 min (both of those: 160 k-points, light settings) on 16 vCPUs, summing to 2.1 h.", "r²SCAN single point with band energies (21 atoms, 336 k-points, bands at 222 k-points, spin-polarised): 2.0 min on 16 vCPUs (AMD EPYC).", "Together these used 63 vCPU-hours."]}}